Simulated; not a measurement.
{"material": "amorphous SiO₂/largely crystalline HfO₂ with an oxide layer of Pm", "family": "dipole layers between amorphous silica and largely crystalline hafnia", "design": {"dopant": "Pm", "codopant": null, "share": 50}, "added_cations_1e14_per_cm2": {"Pm": 7.26}, "method": "Learned potentials made this structure. NEP89 quenched the two films, and PET-MAD relaxed them, and then, with every mass set to 25 u, melted the middle of the stack at 5000 K, held it at 3200 K for 4.5 ps, cooled it to 1400 K in 9 ps and then to 100 K, and relaxed it. r²SCAN in our DFT code at 500 eV (PAW, Γ point, dipole correction) then relaxed it for up to 12 steps, towards 0.12 eV/Å. Atoms tagged 0 stayed where the potentials put them, and those tagged 2 moved as one body. The undoped stacks' and crystalline oxides' values were calculated beforehand in our DFT code, with the same PAW files. A threshold shift is the vacuum step of a blank, which is the same stack with a layer of HfO₂, less this stack's. The learned potential is poor for open 4f shells, so it melted La in place of Pm, and only the DFT relaxation tells the two apart. There Pm is trivalent, with its 4f electrons held in the core, so their levels are left out of the gap.", "check_against_measurements": "This method missed its check: for six elements, differences between mean shifts were 0.32 V off, where 0.25 was allowed and predicting no change gives 0.44. That supports a large change's direction, and not its size. The other quantities are unchecked. No measured shift was compared for Pm.", "limits": "There is no silicon channel, gate metal or fixed charge, and the layer was put at the interface by hand. The potentials have no explicit long-range electrostatics. PET-MAD's energies favour large dipoles more than r²SCAN's do, so it probably exaggerates differences between layers. The slab's free faces can set its gap. The melt's height is fixed by an assumed volume for each oxide, which the added thickness mostly repeats.", "note": "This is one small glass. Its step scatters from glass to glass by 0.6 to 1.2 V, depending on the layer, so only the mean of many is a prediction. A state's shares are as our DFT code divides it among the atoms, and another division would give other shares.", "caution": "Some of these results are doubtful; see the notes after them.", "zero_of_the_shifts": "The blank only adds HfO₂ to HfO₂, which should shift nothing, yet its vacuum step lies 0.26 ± 0.05 V from that of the stack with no layer, for an unknown cause. So the zero of these shifts is unsure by about that much, and those from the blank were mostly more negative than the measured ones.", "threshold_shift_of_all_cells_V": {"mean": -0.532, "standard_error": 0.08, "cells": 127, "mean_from_the_stack_with_no_layer": -0.267}, "r2SCAN": {"vacuum_step_hafnia_less_silica_eV": -0.217, "slab_gap_eV": 4.146, "highest_filled_state_shares": {"O": 0.95, "Si": 0.0, "Hf": 0.05, "Pm": 0.0}, "lowest_empty_state_shares": {"O": 0.68, "Si": 0.14, "Hf": 0.02, "Pm": 0.17}, "threshold_shift_V": -1.178, "largest_force_left_eV_per_angstrom": 0.069, "dopants": {"Pm": {"effective_coordination_number": 5.04, "oxygen_bond_angstrom": 2.345, "share_of_its_oxygens_on_Si": 0.38, "share_of_its_oxygens_on_Hf": 0.58}}, "Si_O_Si_bridges": 43, "oxygens_on_one_Si": 10, "O_O_bonds": 0}, "structure_from_the_learned_potentials": {"cell_angstrom": [10.5, 10.5, 29.0], "elements": "O O Si O Si O O O O O Si Si O O O O O O O Si O O Si O O O O O Si O O O O Si O Si O Si O O Si O O O Si O O O Si O Si Si Si Si Si O O O O O O O O O Si Si Si Si O Si O Si O O O Hf O O O O O O O Hf Hf O O O O O Hf Hf O O O O O O Hf Hf O O Hf O Hf O O Hf Hf O Hf Hf O O Hf O Hf O O Hf O O O O O O Hf O Hf O O Hf O O O Hf O Hf Hf O O Hf Hf O O O O O O O O Pm O Pm O Pm Pm Pm Pm Pm Pm O O O", "tags": "11101100100001111100010011001010101110101001101101000000001100000111111121221212111222211121221111211111122112211222122221212222112211121122211211111111111111111111", "positions_angstrom": [[1.713, 3.655, 11.821], [10.107, 3.896, 8.881], [1.354, 0.672, 9.059], [2.556, 7.418, 8.48], [1.381, 2.601, 12.998], [7.892, 1.576, 12.853], [2.048, 0.667, 7.653], [3.734, 3.728, 5.719], [1.328, 9.633, 9.615], [0.396, 8.59, 7.435], [4.088, 7.032, 8.13], [5.14, 9.681, 6.6], [4.251, 5.845, 7.042], [2.07, 2.843, 14.407], [3.955, 10.258, 11.113], [8.119, 9.457, 16.151], [0.184, 7.349, 9.693], [5.52, 0.829, 18.63], [7.866, 5.01, 7.33], [4.957, 4.532, 6.404], [5.914, 10.472, 7.802], [8.136, 10.251, 9.495], [1.022, 4.642, 8.293], [4.654, 8.32, 7.34], [4.242, 2.266, 11.819], [5.991, 8.894, 9.786], [7.579, 8.41, 7.631], [7.849, 2.363, 8.07], [9.735, 9.477, 16.513], [9.134, 9.117, 5.558], [10.22, 2.712, 13.092], [1.551, 3.405, 7.381], [7.223, 4.306, 9.713], [1.189, 8.236, 8.783], [6.338, 9.666, 12.279], [10.128, 7.012, 11.177], [4.598, 7.855, 11.738], [7.139, 3.821, 8.15], [0.825, 6.071, 11.814], [9.204, 5.132, 5.187], [1.967, 5.083, 11.192], [6.347, 9.361, 5.525], [3.873, 10.435, 5.927], [1.907, 5.038, 9.562], [5.241, 9.276, 11.164], [7.524, 7.031, 5.444], [6.122, 5.713, 11.604], [10.362, 1.25, 8.777], [2.306, 0.413, 6.069], [2.308, 1.532, 10.022], [7.704, 5.474, 5.782], [7.001, 9.549, 8.625], [0.225, 5.644, 5.575], [2.143, 3.384, 5.839], [7.676, 8.526, 6.005], [5.615, 3.677, 7.62], [6.231, 4.824, 5.375], [2.024, 1.841, 5.336], [4.792, 6.478, 9.469], [9.051, 2.262, 10.659], [0.423, 7.21, 5.119], [0.58, 5.734, 7.169], [1.295, 9.807, 5.404], [1.266, 4.502, 5.01], [0.193, 8.676, 5.844], [4.739, 6.382, 11.074], [7.543, 5.13, 11.057], [9.324, 2.454, 9.031], [8.703, 6.232, 10.92], [8.836, 2.692, 12.219], [1.913, 1.133, 12.476], [3.176, 1.183, 11.367], [9.175, 6.862, 22.155], [0.431, 2.278, 16.728], [7.425, 9.614, 23.929], [5.678, 8.325, 23.549], [3.789, 0.3, 20.362], [2.18, 4.342, 21.965], [0.278, 9.969, 15.422], [3.929, 1.932, 23.988], [3.452, 5.571, 11.605], [4.258, 9.61, 16.565], [5.054, 5.757, 17.852], [9.181, 3.083, 23.553], [0.427, 0.498, 22.454], [5.683, 4.333, 21.968], [0.431, 1.932, 23.982], [1.795, 2.722, 19.295], [9.307, 2.621, 19.291], [6.713, 3.792, 18.319], [9.176, 8.326, 23.547], [9.286, 9.366, 19.891], [3.922, 9.616, 23.923], [7.426, 7.174, 23.976], [5.182, 0.792, 14.623], [7.521, 10.313, 20.276], [3.887, 5.774, 20.377], [8.791, 7.727, 18.846], [7.427, 5.743, 22.449], [6.291, 4.614, 16.501], [7.842, 5.788, 16.23], [4.169, 3.398, 19.687], [5.598, 9.714, 19.805], [2.134, 0.367, 18.233], [2.194, 9.362, 19.667], [3.924, 7.176, 23.975], [3.927, 4.371, 23.921], [2.343, 4.565, 19.86], [0.318, 1.574, 18.563], [0.423, 9.617, 23.92], [3.925, 5.745, 22.449], [7.597, 7.65, 17.061], [7.416, 5.494, 20.322], [7.431, 1.93, 23.99], [3.928, 0.498, 22.461], [0.429, 4.372, 23.916], [3.671, 1.716, 18.758], [5.681, 9.584, 21.97], [2.178, 6.864, 22.151], [5.681, 3.08, 23.556], [2.18, 1.612, 22.167], [5.892, 7.556, 15.986], [5.677, 6.858, 22.159], [3.986, 8.436, 19.451], [2.174, 9.588, 21.965], [9.179, 4.337, 21.966], [2.18, 3.084, 23.551], [5.68, 1.609, 22.174], [4.176, 7.784, 17.399], [0.401, 5.426, 20.274], [9.178, 1.612, 22.169], [7.429, 0.495, 22.462], [2.703, 9.289, 14.163], [0.768, 5.426, 15.198], [4.96, 4.418, 15.012], [2.176, 8.328, 23.544], [1.967, 5.483, 18.141], [5.599, 4.832, 19.638], [0.426, 5.747, 22.443], [7.432, 4.37, 23.924], [9.171, 9.587, 21.968], [9.085, 4.488, 19.729], [0.426, 6.885, 18.393], [0.428, 7.176, 23.971], [2.011, 8.144, 17.914], [0.545, 8.164, 19.995], [8.025, 4.113, 12.258], [9.773, 10.248, 17.975], [9.719, 5.198, 17.991], [0.375, 0.239, 20.289], [3.854, 2.283, 16.874], [6.363, 0.878, 16.548], [7.225, 2.969, 15.662], [2.821, 4.602, 16.0], [6.24, 8.481, 18.335], [1.199, 7.681, 14.648], [8.528, 10.098, 11.671], [2.462, 0.631, 15.63], [4.854, 8.802, 14.34], [5.673, 2.718, 13.537], [9.647, 4.028, 15.907], [3.224, 6.97, 15.716], [9.999, 7.834, 16.64], [9.883, 8.23, 12.18]]}, "structure_after_r2SCAN": {"cell_angstrom": [10.5, 10.5, 29.0], "elements": "O O Si O Si O O O O O Si Si O O O O O O O Si O O Si O O O O O Si O O O O Si O Si O Si O O Si O O O Si O O O Si O Si Si Si Si Si O O O O O O O O O Si Si Si Si O Si O Si O O O Hf O O O O O O O Hf Hf O O O O O Hf Hf O O O O O O Hf Hf O O Hf O Hf O O Hf Hf O Hf Hf O O Hf O Hf O O Hf O O O O O O Hf O Hf O O Hf O O O Hf O Hf Hf O O Hf Hf O O O O O O O O Pm O Pm O Pm Pm Pm Pm Pm Pm O O O", "tags": "11101100100001111100010011001010101110101001101101000000001100000111111121221212111222211121221111211111122112211222122221212222112211121122211211111111111111111111", "positions_angstrom": [[1.625, 3.691, 11.813], [10.11, 3.885, 8.863], [1.333, 0.669, 9.051], [2.556, 7.418, 8.48], [1.309, 2.601, 12.956], [7.842, 1.487, 12.79], [2.048, 0.667, 7.653], [3.734, 3.728, 5.719], [1.336, 9.633, 9.603], [0.396, 8.59, 7.435], [4.088, 7.032, 8.13], [5.14, 9.681, 6.6], [4.251, 5.845, 7.042], [1.983, 2.79, 14.376], [3.905, 10.267, 11.042], [7.944, 9.422, 15.911], [0.168, 7.335, 9.654], [5.372, 0.715, 18.39], [7.866, 5.01, 7.33], [4.957, 4.532, 6.404], [5.914, 10.472, 7.802], [8.115, 10.242, 9.513], [1.022, 4.642, 8.293], [4.654, 8.32, 7.34], [4.221, 2.265, 11.777], [5.964, 8.883, 9.756], [7.579, 8.41, 7.631], [7.849, 2.363, 8.07], [9.552, 9.421, 16.294], [9.134, 9.117, 5.558], [10.144, 2.707, 13.079], [1.551, 3.405, 7.381], [7.184, 4.291, 9.713], [1.189, 8.236, 8.783], [6.233, 9.598, 12.258], [10.119, 7.007, 11.144], [4.493, 7.848, 11.667], [7.139, 3.821, 8.15], [0.883, 6.17, 11.8], [9.204, 5.132, 5.187], [1.963, 5.108, 11.19], [6.347, 9.361, 5.525], [3.873, 10.435, 5.927], [1.9, 5.046, 9.558], [5.164, 9.26, 11.103], [7.524, 7.031, 5.444], [6.162, 5.802, 11.583], [10.344, 1.232, 8.74], [2.306, 0.413, 6.069], [2.27, 1.565, 9.992], [7.704, 5.474, 5.782], [7.001, 9.549, 8.625], [0.225, 5.644, 5.575], [2.143, 3.384, 5.839], [7.676, 8.526, 6.005], [5.615, 3.677, 7.62], [6.231, 4.824, 5.375], [2.024, 1.841, 5.336], [4.805, 6.459, 9.447], [9.051, 2.259, 10.635], [0.423, 7.21, 5.119], [0.58, 5.734, 7.169], [1.295, 9.807, 5.404], [1.266, 4.502, 5.01], [0.193, 8.676, 5.844], [4.738, 6.366, 11.052], [7.53, 5.093, 11.066], [9.324, 2.445, 9.016], [8.789, 6.071, 10.919], [8.774, 2.632, 12.188], [1.862, 1.15, 12.418], [3.141, 1.202, 11.33], [8.982, 6.723, 21.895], [0.199, 2.216, 16.52], [7.233, 9.476, 23.668], [5.485, 8.187, 23.289], [3.597, 0.153, 20.09], [1.987, 4.203, 21.705], [0.176, 9.915, 15.294], [3.736, 1.793, 23.727], [3.487, 5.498, 11.57], [4.127, 9.537, 16.361], [4.951, 5.591, 17.567], [8.989, 2.945, 23.293], [0.234, 0.359, 22.194], [5.49, 4.195, 21.708], [0.238, 1.793, 23.722], [1.662, 2.564, 19.08], [9.182, 2.485, 19.144], [6.817, 3.812, 18.257], [8.983, 8.188, 23.287], [9.118, 9.218, 19.645], [3.73, 9.478, 23.663], [7.234, 7.036, 23.715], [5.019, 0.637, 14.438], [7.343, 10.158, 20.007], [3.693, 5.662, 20.114], [8.631, 7.582, 18.595], [7.234, 5.604, 22.189], [6.233, 4.359, 16.342], [7.674, 5.61, 15.935], [4.048, 3.307, 19.383], [5.429, 9.588, 19.547], [1.968, 0.251, 17.921], [2.01, 9.256, 19.361], [3.732, 7.038, 23.715], [3.734, 4.233, 23.66], [2.152, 4.424, 19.607], [0.146, 1.473, 18.333], [0.23, 9.479, 23.659], [3.733, 5.606, 22.189], [7.481, 7.506, 16.777], [7.219, 5.488, 20.119], [7.238, 1.791, 23.73], [3.735, 0.359, 22.201], [0.236, 4.234, 23.656], [3.518, 1.61, 18.517], [5.488, 9.446, 21.71], [1.985, 6.726, 21.891], [5.489, 2.942, 23.295], [1.987, 1.474, 21.906], [5.811, 7.586, 15.695], [5.484, 6.72, 21.898], [3.789, 8.318, 19.124], [1.982, 9.449, 21.705], [8.987, 4.198, 21.705], [1.987, 2.945, 23.291], [5.488, 1.47, 21.913], [4.124, 7.676, 17.13], [0.204, 5.301, 19.978], [8.985, 1.474, 21.909], [7.236, 0.357, 22.202], [2.546, 9.263, 14.052], [0.731, 5.361, 15.101], [4.902, 4.215, 14.844], [1.983, 8.19, 23.284], [1.839, 5.318, 17.87], [5.433, 4.776, 19.436], [0.234, 5.608, 22.183], [7.239, 4.232, 23.663], [8.978, 9.449, 21.708], [8.79, 4.345, 19.422], [0.257, 6.71, 18.154], [0.235, 7.038, 23.711], [1.777, 7.991, 17.485], [0.408, 8.029, 19.702], [7.902, 4.02, 12.262], [9.573, 10.152, 17.765], [9.541, 5.058, 17.713], [0.223, 0.088, 20.025], [3.662, 2.225, 16.659], [6.199, 0.57, 16.34], [7.058, 2.658, 15.587], [2.789, 4.51, 15.819], [6.104, 8.348, 18.082], [1.212, 7.654, 14.87], [8.364, 10.015, 11.682], [2.334, 0.573, 15.463], [4.658, 8.796, 14.143], [5.653, 2.529, 13.496], [9.611, 3.992, 15.692], [3.237, 6.835, 15.465], [9.748, 7.757, 16.378], [9.723, 8.246, 12.061]]}, "notes_on_the_results": {"known_limit": "Where our DFT code holds a lanthanide's 4f shell in the core, it uses pslibrary's PAW files with an added f projector. That projector was set by agreement with VASP, so a repeat in VASP isn't wholly independent. "}, "run_times": ["melt and quench of 2 cells with the learned potential PET-MAD, 64 runs (164 atoms): 2,072 to 5,028 s each on 4 vCPUs (AMD EPYC, Intel Xeon).", "r²SCAN relaxation in our DFT code, 128 runs (164 atoms): 156 to 1,005 s each on 16 vCPUs (AMD EPYC, Intel Xeon).", "HSE06 single point in our DFT code, 4 runs (164 atoms): 430 to 716 s each on 16 vCPUs (AMD EPYC, Intel Xeon)."]}